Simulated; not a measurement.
{"series": "interstitial H in a stack of amorphous La₂O₃ on amorphous HfO₂, by its depth at interface 2, amorphous La₂O₃ over amorphous HfO₂", "what_changes": "its depth, and with it the local bonds and strain, and the potential of any built-in field, which in a glass is an accident of this small cell", "about": "These values are gathered from the members' own records, and the series may have further members that aren't given here. A pair of members is compared in the methods that have both. The methods disagree on it if two put it in opposite orders, each by more than any stated margin, and it's otherwise too close to tell if one is within that margin. Signs are counted likewise. A percentage is null where the mean size is within the margin. Agreement between methods doesn't show that they're right.", "quantities": [{"quantity": "the formation energy of charge +1, in eV, with atoms exchanged with their elements and the Fermi level at the valence edge of amorphous La₂O₃"}, {"quantity": "the level +1/−1, in eV over the valence edge of amorphous La₂O₃", "methods_and_checks": ["Plane-wave PAW DFT, with waves that fade out about a cutoff of 510 eV and end at 561, the one k-point (¼, ¼, ¼) and 0.01 eV of Gaussian smearing. The meta-GGA r²SCAN and the screened hybrid HSE06 each relaxed all the atoms, at a fixed lattice. Each cell is a periodic stack of 200 to 350 atoms or so, and a charge's images are corrected for in a model of layered dielectrics. Each charge has the lowest form that a search found near that site with the charge kept at the defect. Where a level lies outside the stack's gap, one of its charges is only metastable, and may lie several eV over a form that gives its carrier to the bands. A layer's band edges are calculated apart, in the same functional on a k-mesh, and lined up by the potential at its inner atoms. They are the bulk material's, and lack a thin layer's confinement, though a monolayer's are those of the lone sheet. A crystal's have r²SCAN's shift from spin–orbit coupling, which nothing else has, and a glass's lie in the tails of its bands. Against 10 measured levels of dangling bonds at Si and SiC under SiO₂, HSE06 was 0.58 eV off on average (28% of the gap). That failed our check, as it did no better between like cases than predicting no change. On Si its +1/0 levels were on average 0.31 eV too low (28%), and its 0/−1 levels 0.13 eV too high (12%). On SiC those of a C adatom over a second-layer C, which may not be the measured centre, were 2.01 eV too high (62%). Against 46 measured levels of main-group defects in bulk crystals, placed in the middle of such stacks' channels, HSE06 gave a value for 43, and was 0.13 eV off on average (7% of the gap). That missed our marks, but beat predicting no change between like cases. Against 24 measured levels of transition metals placed likewise, HSE06 was 0.18 eV off on average (13% of the gap). That passed our check. Against 9 measured levels in insulators, which are less surely assigned, HSE06 gave a value for 7, and was 0.54 eV off on average (8% of the insulator's calculated gap), mostly too low. That missed our marks, but beat predicting no change between like cases. Against 36 measured valence offsets at insulators, HSE06 was 0.73 eV off on average (36% of their size), mostly too low. That missed our marks, but beat predicting no change between like cases. HSE06's isotropic hyperfine couplings were a median of 22% from 9 measured ones. That missed our marks, but beat predicting no change between like cases."], "members": [{"member": "in charge +1, 4.7 Å into the amorphous HfO₂ from interface 2, amorphous La₂O₃ over amorphous HfO₂; in charge −1, 3.9 Å into the amorphous HfO₂ from interface 2, amorphous La₂O₃ over amorphous HfO₂ (started beside O177)", "note": "In HSE06's charge 0 the H is no atom or hydride, but still a proton on an anion, and each electron beyond charge +1 lies on the stack's own atoms beside it.", "HSE06": 2.85, "HISS": 3.33, "TASK": 2.22, "r²SCAN": 2.1}, {"member": "in charge +1, 1.5 Å into the amorphous HfO₂ from interface 2, amorphous La₂O₃ over amorphous HfO₂; in charge −1, 3.9 Å into the amorphous HfO₂ from interface 2, amorphous La₂O₃ over amorphous HfO₂ (started beside O141)", "note": "In HSE06's charge 0 the H is no atom or hydride, but still a proton on an anion, and each electron beyond charge +1 lies on the stack's own atoms beside it. In HSE06's charge +1 the atoms that have moved or rebonded reach nearly or right across the cell, so that form may need its own periodic images. ", "HSE06": 2.87, "HISS": 3.35, "TASK": 2.18, "r²SCAN": 2.09}, {"member": "in charge +1, 1.2 Å into the amorphous La₂O₃ from interface 2, amorphous La₂O₃ over amorphous HfO₂; in charge −1, 0.4 Å into the amorphous HfO₂ from interface 2, amorphous La₂O₃ over amorphous HfO₂ (started beside O175)", "note": "In charge 0 the atoms ended in different forms in HSE06 and r²SCAN, so part of their difference is one of structure. In HSE06's charge 0 the H is no atom or hydride, but still a proton on an anion, and each electron beyond charge +1 lies on the stack's own atoms beside it.", "HISS": 3.72, "TASK": 2.95, "r²SCAN": 2.51}, {"member": "in charge +1, 1.1 Å into the amorphous La₂O₃ from interface 2, amorphous La₂O₃ over amorphous HfO₂; in charge −1, 0.6 Å into the amorphous La₂O₃ from interface 2, amorphous La₂O₃ over amorphous HfO₂ (started beside O60)", "note": "In HSE06's charge 0 the H is no atom or hydride, but still a proton on an anion, and each electron beyond charge +1 lies on the stack's own atoms beside it. In a cell of twice the area, charge 0 relaxed to other bonds, which is part of its change there.", "HSE06": 2.71, "TASK": 2.12}, {"member": "in charge +1, 2.6 Å into the amorphous La₂O₃ from interface 2, amorphous La₂O₃ over amorphous HfO₂; in charge −1, 2.3 Å into the amorphous La₂O₃ from interface 2, amorphous La₂O₃ over amorphous HfO₂ (started beside O54)", "note": "In HSE06 these atoms have left their sites in the clean stack, by up to 1.9 Å: in charge 0, O70; in charge −1, O66 and O70. The energies and levels of such a charge include that rearrangement. In HSE06's charge 0 and −1 the stack has rebonded well beyond the defect, and an atom over 5 Å away has moved by over 1 Å. Its energy and levels include that rearrangement. In HSE06's charge 0 the H is no atom or hydride, but still a proton on an anion, and each electron beyond charge +1 lies on the stack's own atoms beside it. In HSE06's charge 0 and −1 the atoms that have moved or rebonded reach nearly or right across the cell, so that form may need its own periodic images. ", "HSE06": 3.41, "HISS": 3.89, "TASK": 2.77, "r²SCAN": 2.59}, {"member": "in charge +1, 2.2 Å into the amorphous La₂O₃ from interface 2, amorphous La₂O₃ over amorphous HfO₂; in charge −1, 2.9 Å into the amorphous La₂O₃ from interface 2, amorphous La₂O₃ over amorphous HfO₂ (started beside O168)", "note": "In HSE06 these atoms have left their sites in the clean stack, by up to 2.0 Å: in charge 0, O207. The energies and levels of such a charge include that rearrangement. In HSE06's charge 0 the H is no atom or hydride, but still a proton on an anion, and each electron beyond charge +1 lies on the stack's own atoms beside it.", "HSE06": 3.08, "HISS": 3.57, "TASK": 2.52, "r²SCAN": 2.32}, {"member": "in charge +1, 2.6 Å into the amorphous La₂O₃ from interface 2, amorphous La₂O₃ over amorphous HfO₂; in charge −1, 2.9 Å into the amorphous La₂O₃ from interface 2, amorphous La₂O₃ over amorphous HfO₂ (started beside O161)", "note": "In HSE06's charge 0 the H is no atom or hydride, but still a proton on an anion, and each electron beyond charge +1 lies on the stack's own atoms beside it.", "HISS": 3.7, "TASK": 2.71, "r²SCAN": 2.46}, {"member": "in charge +1, 5.5 Å into the amorphous La₂O₃ from interface 1, amorphous La₂O₃ under amorphous HfO₂; in charge −1, 5.9 Å into the amorphous La₂O₃ from interface 2, amorphous La₂O₃ over amorphous HfO₂ (started beside O181)", "note": "In HSE06 these atoms have left their sites in the clean stack, by up to 1.9 Å: in charge +1, O47; in charge 0, O47 and O68; in charge −1, O68. The energies and levels of such a charge include that rearrangement. In charge +1 the atoms ended in different forms in HSE06 and r²SCAN, so part of their difference is one of structure. In HSE06's charge 0 and −1 the stack has rebonded well beyond the defect, and an atom over 5 Å away has moved by over 1 Å. Its energy and levels include that rearrangement. In HSE06's charge 0 the H is no atom or hydride, but still a proton on an anion, and each electron beyond charge +1 lies on the stack's own atoms beside it. In HSE06's charge +1, 0 and −1 the atoms that have moved or rebonded reach nearly or right across the cell, so that form may need its own periodic images. A cell of twice the area gave no check of it.", "HSE06": 3.24, "HISS": 3.77, "r²SCAN": 2.55}]}, {"quantity": "the level +1/0, in eV over the valence edge of amorphous La₂O₃", "methods_and_checks": ["Plane-wave PAW DFT, with waves that fade out about a cutoff of 510 eV and end at 561, the one k-point (¼, ¼, ¼) and 0.01 eV of Gaussian smearing. The meta-GGA r²SCAN and the screened hybrid HSE06 each relaxed all the atoms, at a fixed lattice. Each cell is a periodic stack of 200 to 350 atoms or so, and a charge's images are corrected for in a model of layered dielectrics. Each charge has the lowest form that a search found near that site with the charge kept at the defect. Where a level lies outside the stack's gap, one of its charges is only metastable, and may lie several eV over a form that gives its carrier to the bands. A layer's band edges are calculated apart, in the same functional on a k-mesh, and lined up by the potential at its inner atoms. They are the bulk material's, and lack a thin layer's confinement, though a monolayer's are those of the lone sheet. A crystal's have r²SCAN's shift from spin–orbit coupling, which nothing else has, and a glass's lie in the tails of its bands. Against 10 measured levels of dangling bonds at Si and SiC under SiO₂, HSE06 was 0.58 eV off on average (28% of the gap). That failed our check, as it did no better between like cases than predicting no change. On Si its +1/0 levels were on average 0.31 eV too low (28%), and its 0/−1 levels 0.13 eV too high (12%). On SiC those of a C adatom over a second-layer C, which may not be the measured centre, were 2.01 eV too high (62%). Against 46 measured levels of main-group defects in bulk crystals, placed in the middle of such stacks' channels, HSE06 gave a value for 43, and was 0.13 eV off on average (7% of the gap). That missed our marks, but beat predicting no change between like cases. Against 24 measured levels of transition metals placed likewise, HSE06 was 0.18 eV off on average (13% of the gap). That passed our check. Against 9 measured levels in insulators, which are less surely assigned, HSE06 gave a value for 7, and was 0.54 eV off on average (8% of the insulator's calculated gap), mostly too low. That missed our marks, but beat predicting no change between like cases. Against 36 measured valence offsets at insulators, HSE06 was 0.73 eV off on average (36% of their size), mostly too low. That missed our marks, but beat predicting no change between like cases. HSE06's isotropic hyperfine couplings were a median of 22% from 9 measured ones. That missed our marks, but beat predicting no change between like cases."], "members": [{"member": "in charge +1, 4.7 Å into the amorphous HfO₂ from interface 2, amorphous La₂O₃ over amorphous HfO₂; in charge 0, 3.5 Å into the amorphous HfO₂ from interface 2, amorphous La₂O₃ over amorphous HfO₂ (started beside O177)", "note": "In HSE06 these two charges are never the lowest together. In HSE06's charge 0 the H is no atom or hydride, but still a proton on an anion, and each electron beyond charge +1 lies on the stack's own atoms beside it.", "HSE06": 4.24, "HISS": 4.71, "TASK": 3.98, "r²SCAN": 3.52}, {"member": "in charge +1, 1.5 Å into the amorphous HfO₂ from interface 2, amorphous La₂O₃ over amorphous HfO₂; in charge 0, 1.8 Å into the amorphous HfO₂ from interface 2, amorphous La₂O₃ over amorphous HfO₂ (started beside O141)", "note": "In HSE06 these two charges are never the lowest together. In HSE06's charge 0 the H is no atom or hydride, but still a proton on an anion, and each electron beyond charge +1 lies on the stack's own atoms beside it. In HSE06's charge +1 the atoms that have moved or rebonded reach nearly or right across the cell, so that form may need its own periodic images. ", "HSE06": 4.3, "HISS": 4.87, "TASK": 3.98, "r²SCAN": 3.52}, {"member": "in charge +1, 1.1 Å into the amorphous La₂O₃ from interface 2, amorphous La₂O₃ over amorphous HfO₂; in charge 0, 1.7 Å into the amorphous HfO₂ from interface 2, amorphous La₂O₃ over amorphous HfO₂ (started beside O60)", "note": "In HSE06 these two charges are never the lowest together. In HSE06's charge 0 the H is no atom or hydride, but still a proton on an anion, and each electron beyond charge +1 lies on the stack's own atoms beside it. In a cell of twice the area, charge 0 relaxed to other bonds, which is part of its change there.", "HSE06": 4.39, "HISS": 4.97, "TASK": 3.9, "r²SCAN": 3.62}, {"member": "in charge +1, 1.2 Å into the amorphous La₂O₃ from interface 2, amorphous La₂O₃ over amorphous HfO₂; in charge 0, 1.4 Å into the amorphous La₂O₃ from interface 2, amorphous La₂O₃ over amorphous HfO₂ (started beside O175)", "note": "In HSE06 these two charges are never the lowest together. In charge 0 the atoms ended in different forms in HSE06 and r²SCAN, so part of their difference is one of structure. In HSE06's charge 0 the H is no atom or hydride, but still a proton on an anion, and each electron beyond charge +1 lies on the stack's own atoms beside it.", "HSE06": 4.44, "HISS": 4.95, "r²SCAN": 4.11}, {"member": "in charge +1, 2.2 Å into the amorphous La₂O₃ from interface 2, amorphous La₂O₃ over amorphous HfO₂; in charge 0, 2.7 Å into the amorphous La₂O₃ from interface 2, amorphous La₂O₃ over amorphous HfO₂ (started beside O168)", "note": "In HSE06 these two charges are never the lowest together. In HSE06 these atoms have left their sites in the clean stack, by up to 2.0 Å: in charge 0, O207. The energies and levels of such a charge include that rearrangement. In HSE06's charge 0 the H is no atom or hydride, but still a proton on an anion, and each electron beyond charge +1 lies on the stack's own atoms beside it.", "HSE06": 4.44, "HISS": 4.92, "TASK": 4.28, "r²SCAN": 3.67}, {"member": "in charge +1, 2.6 Å into the amorphous La₂O₃ from interface 2, amorphous La₂O₃ over amorphous HfO₂; in charge 0, 2.6 Å into the amorphous La₂O₃ from interface 2, amorphous La₂O₃ over amorphous HfO₂ (started beside O161)", "note": "In HSE06 these two charges are never the lowest together. In HSE06's charge 0 the H is no atom or hydride, but still a proton on an anion, and each electron beyond charge +1 lies on the stack's own atoms beside it.", "HSE06": 4.96, "TASK": 4.79, "r²SCAN": 4.19}, {"member": "in charge +1, 2.6 Å into the amorphous La₂O₃ from interface 2, amorphous La₂O₃ over amorphous HfO₂; in charge 0, 3.0 Å into the amorphous La₂O₃ from interface 2, amorphous La₂O₃ over amorphous HfO₂ (started beside O54)", "note": "In HSE06 these two charges are never the lowest together. In HSE06 these atoms have left their sites in the clean stack, by up to 1.9 Å: in charge 0, O70; in charge −1, O66 and O70. The energies and levels of such a charge include that rearrangement. In HSE06's charge 0 and −1 the stack has rebonded well beyond the defect, and an atom over 5 Å away has moved by over 1 Å. Its energy and levels include that rearrangement. In HSE06's charge 0 the H is no atom or hydride, but still a proton on an anion, and each electron beyond charge +1 lies on the stack's own atoms beside it. In HSE06's charge 0 and −1 the atoms that have moved or rebonded reach nearly or right across the cell, so that form may need its own periodic images. ", "HSE06": 4.54, "HISS": 5.05, "TASK": 4.48, "r²SCAN": 3.78}, {"member": "in charge +1, 5.5 Å into the amorphous La₂O₃ from interface 1, amorphous La₂O₃ under amorphous HfO₂; in charge 0, 5.0 Å into the amorphous La₂O₃ from interface 2, amorphous La₂O₃ over amorphous HfO₂ (started beside O181)", "note": "In HSE06 these two charges are never the lowest together. In HSE06 these atoms have left their sites in the clean stack, by up to 1.9 Å: in charge +1, O47; in charge 0, O47 and O68; in charge −1, O68. The energies and levels of such a charge include that rearrangement. In charge +1 the atoms ended in different forms in HSE06 and r²SCAN, so part of their difference is one of structure. In HSE06's charge 0 and −1 the stack has rebonded well beyond the defect, and an atom over 5 Å away has moved by over 1 Å. Its energy and levels include that rearrangement. In HSE06's charge 0 the H is no atom or hydride, but still a proton on an anion, and each electron beyond charge +1 lies on the stack's own atoms beside it. In HSE06's charge +1, 0 and −1 the atoms that have moved or rebonded reach nearly or right across the cell, so that form may need its own periodic images. A cell of twice the area gave no check of it.", "r²SCAN": 3.82}]}, {"quantity": "the formation energy of charge −1, in eV, with atoms exchanged with their elements and the Fermi level at the valence edge of amorphous La₂O₃"}, {"quantity": "the level 0/−1, in eV over the valence edge of amorphous La₂O₃", "methods_and_checks": ["Plane-wave PAW DFT, with waves that fade out about a cutoff of 510 eV and end at 561, the one k-point (¼, ¼, ¼) and 0.01 eV of Gaussian smearing. The meta-GGA r²SCAN and the screened hybrid HSE06 each relaxed all the atoms, at a fixed lattice. Each cell is a periodic stack of 200 to 350 atoms or so, and a charge's images are corrected for in a model of layered dielectrics. Each charge has the lowest form that a search found near that site with the charge kept at the defect. Where a level lies outside the stack's gap, one of its charges is only metastable, and may lie several eV over a form that gives its carrier to the bands. A layer's band edges are calculated apart, in the same functional on a k-mesh, and lined up by the potential at its inner atoms. They are the bulk material's, and lack a thin layer's confinement, though a monolayer's are those of the lone sheet. A crystal's have r²SCAN's shift from spin–orbit coupling, which nothing else has, and a glass's lie in the tails of its bands. Against 10 measured levels of dangling bonds at Si and SiC under SiO₂, HSE06 was 0.58 eV off on average (28% of the gap). That failed our check, as it did no better between like cases than predicting no change. On Si its +1/0 levels were on average 0.31 eV too low (28%), and its 0/−1 levels 0.13 eV too high (12%). On SiC those of a C adatom over a second-layer C, which may not be the measured centre, were 2.01 eV too high (62%). Against 46 measured levels of main-group defects in bulk crystals, placed in the middle of such stacks' channels, HSE06 gave a value for 43, and was 0.13 eV off on average (7% of the gap). That missed our marks, but beat predicting no change between like cases. Against 24 measured levels of transition metals placed likewise, HSE06 was 0.18 eV off on average (13% of the gap). That passed our check. Against 9 measured levels in insulators, which are less surely assigned, HSE06 gave a value for 7, and was 0.54 eV off on average (8% of the insulator's calculated gap), mostly too low. That missed our marks, but beat predicting no change between like cases. Against 36 measured valence offsets at insulators, HSE06 was 0.73 eV off on average (36% of their size), mostly too low. That missed our marks, but beat predicting no change between like cases. HSE06's isotropic hyperfine couplings were a median of 22% from 9 measured ones. That missed our marks, but beat predicting no change between like cases."], "members": [{"member": "in charge 0, 3.5 Å into the amorphous HfO₂ from interface 2, amorphous La₂O₃ over amorphous HfO₂; in charge −1, 3.9 Å into the amorphous HfO₂ from interface 2, amorphous La₂O₃ over amorphous HfO₂ (started beside O177)", "note": "In HSE06 these two charges are never the lowest together. In HSE06's charge 0 the H is no atom or hydride, but still a proton on an anion, and each electron beyond charge +1 lies on the stack's own atoms beside it.", "HISS": 1.95, "TASK": 0.47, "r²SCAN": 0.69}, {"member": "in charge 0, 1.8 Å into the amorphous HfO₂ from interface 2, amorphous La₂O₃ over amorphous HfO₂; in charge −1, 3.9 Å into the amorphous HfO₂ from interface 2, amorphous La₂O₃ over amorphous HfO₂ (started beside O141)", "note": "In HSE06 these two charges are never the lowest together. In HSE06's charge 0 the H is no atom or hydride, but still a proton on an anion, and each electron beyond charge +1 lies on the stack's own atoms beside it. In HSE06's charge +1 the atoms that have moved or rebonded reach nearly or right across the cell, so that form may need its own periodic images. ", "HSE06": 1.43, "HISS": 1.83, "TASK": 0.39, "r²SCAN": 0.67}, {"member": "in charge 0, 1.7 Å into the amorphous HfO₂ from interface 2, amorphous La₂O₃ over amorphous HfO₂; in charge −1, 0.6 Å into the amorphous La₂O₃ from interface 2, amorphous La₂O₃ over amorphous HfO₂ (started beside O60)", "note": "In HSE06 these two charges are never the lowest together. In HSE06's charge 0 the H is no atom or hydride, but still a proton on an anion, and each electron beyond charge +1 lies on the stack's own atoms beside it. In a cell of twice the area, charge 0 relaxed to other bonds, which is part of its change there.", "HSE06": 1.04, "TASK": 0.34, "r²SCAN": 0.31}, {"member": "in charge 0, 1.4 Å into the amorphous La₂O₃ from interface 2, amorphous La₂O₃ over amorphous HfO₂; in charge −1, 0.4 Å into the amorphous HfO₂ from interface 2, amorphous La₂O₃ over amorphous HfO₂ (started beside O175)", "note": "In HSE06 these two charges are never the lowest together. In charge 0 the atoms ended in different forms in HSE06 and r²SCAN, so part of their difference is one of structure. In HSE06's charge 0 the H is no atom or hydride, but still a proton on an anion, and each electron beyond charge +1 lies on the stack's own atoms beside it.", "HSE06": 1.99, "HISS": 2.49, "r²SCAN": 0.9}, {"member": "in charge 0, 3.0 Å into the amorphous La₂O₃ from interface 2, amorphous La₂O₃ over amorphous HfO₂; in charge −1, 2.3 Å into the amorphous La₂O₃ from interface 2, amorphous La₂O₃ over amorphous HfO₂ (started beside O54)", "note": "In HSE06 these two charges are never the lowest together. In HSE06 these atoms have left their sites in the clean stack, by up to 1.9 Å: in charge 0, O70; in charge −1, O66 and O70. The energies and levels of such a charge include that rearrangement. In HSE06's charge 0 and −1 the stack has rebonded well beyond the defect, and an atom over 5 Å away has moved by over 1 Å. Its energy and levels include that rearrangement. In HSE06's charge 0 the H is no atom or hydride, but still a proton on an anion, and each electron beyond charge +1 lies on the stack's own atoms beside it. In HSE06's charge 0 and −1 the atoms that have moved or rebonded reach nearly or right across the cell, so that form may need its own periodic images. ", "HSE06": 2.28, "HISS": 2.73, "TASK": 1.06, "r²SCAN": 1.41}, {"member": "in charge 0, 2.6 Å into the amorphous La₂O₃ from interface 2, amorphous La₂O₃ over amorphous HfO₂; in charge −1, 2.9 Å into the amorphous La₂O₃ from interface 2, amorphous La₂O₃ over amorphous HfO₂ (started beside O161)", "note": "In HSE06 these two charges are never the lowest together. In HSE06's charge 0 the H is no atom or hydride, but still a proton on an anion, and each electron beyond charge +1 lies on the stack's own atoms beside it.", "HSE06": 1.48, "TASK": 0.62, "r²SCAN": 0.73}, {"member": "in charge 0, 2.7 Å into the amorphous La₂O₃ from interface 2, amorphous La₂O₃ over amorphous HfO₂; in charge −1, 2.9 Å into the amorphous La₂O₃ from interface 2, amorphous La₂O₃ over amorphous HfO₂ (started beside O168)", "note": "In HSE06 these two charges are never the lowest together. In HSE06 these atoms have left their sites in the clean stack, by up to 2.0 Å: in charge 0, O207. The energies and levels of such a charge include that rearrangement. In HSE06's charge 0 the H is no atom or hydride, but still a proton on an anion, and each electron beyond charge +1 lies on the stack's own atoms beside it.", "HSE06": 1.72, "HISS": 2.21, "TASK": 0.76, "r²SCAN": 0.97}, {"member": "in charge 0, 5.0 Å into the amorphous La₂O₃ from interface 2, amorphous La₂O₃ over amorphous HfO₂; in charge −1, 5.9 Å into the amorphous La₂O₃ from interface 2, amorphous La₂O₃ over amorphous HfO₂ (started beside O181)", "note": "In HSE06 these two charges are never the lowest together. In HSE06 these atoms have left their sites in the clean stack, by up to 1.9 Å: in charge +1, O47; in charge 0, O47 and O68; in charge −1, O68. The energies and levels of such a charge include that rearrangement. In charge +1 the atoms ended in different forms in HSE06 and r²SCAN, so part of their difference is one of structure. In HSE06's charge 0 and −1 the stack has rebonded well beyond the defect, and an atom over 5 Å away has moved by over 1 Å. Its energy and levels include that rearrangement. In HSE06's charge 0 the H is no atom or hydride, but still a proton on an anion, and each electron beyond charge +1 lies on the stack's own atoms beside it. In HSE06's charge +1, 0 and −1 the atoms that have moved or rebonded reach nearly or right across the cell, so that form may need its own periodic images. A cell of twice the area gave no check of it.", "r²SCAN": 1.28}]}, {"quantity": "the formation energy of charge 0, in eV, with atoms exchanged with their elements"}, {"quantity": "the formation energy of charge +2, in eV, with atoms exchanged with their elements and the Fermi level at the valence edge of amorphous La₂O₃"}, {"quantity": "the level +2/+1, in eV over the valence edge of amorphous La₂O₃", "methods_and_checks": ["Plane-wave PAW DFT, with waves that fade out about a cutoff of 510 eV and end at 561, the one k-point (¼, ¼, ¼) and 0.01 eV of Gaussian smearing. The meta-GGA r²SCAN and the screened hybrid HSE06 each relaxed all the atoms, at a fixed lattice. Each cell is a periodic stack of 200 to 350 atoms or so, and a charge's images are corrected for in a model of layered dielectrics. Each charge has the lowest form that a search found near that site with the charge kept at the defect. Where a level lies outside the stack's gap, one of its charges is only metastable, and may lie several eV over a form that gives its carrier to the bands. A layer's band edges are calculated apart, in the same functional on a k-mesh, and lined up by the potential at its inner atoms. They are the bulk material's, and lack a thin layer's confinement, though a monolayer's are those of the lone sheet. A crystal's have r²SCAN's shift from spin–orbit coupling, which nothing else has, and a glass's lie in the tails of its bands. Against 10 measured levels of dangling bonds at Si and SiC under SiO₂, HSE06 was 0.58 eV off on average (28% of the gap). That failed our check, as it did no better between like cases than predicting no change. On Si its +1/0 levels were on average 0.31 eV too low (28%), and its 0/−1 levels 0.13 eV too high (12%). On SiC those of a C adatom over a second-layer C, which may not be the measured centre, were 2.01 eV too high (62%). Against 46 measured levels of main-group defects in bulk crystals, placed in the middle of such stacks' channels, HSE06 gave a value for 43, and was 0.13 eV off on average (7% of the gap). That missed our marks, but beat predicting no change between like cases. Against 24 measured levels of transition metals placed likewise, HSE06 was 0.18 eV off on average (13% of the gap). That passed our check. Against 9 measured levels in insulators, which are less surely assigned, HSE06 gave a value for 7, and was 0.54 eV off on average (8% of the insulator's calculated gap), mostly too low. That missed our marks, but beat predicting no change between like cases. Against 36 measured valence offsets at insulators, HSE06 was 0.73 eV off on average (36% of their size), mostly too low. That missed our marks, but beat predicting no change between like cases. HSE06's isotropic hyperfine couplings were a median of 22% from 9 measured ones. That missed our marks, but beat predicting no change between like cases."], "members": [{"member": "in charge +2, 1.1 Å into the amorphous La₂O₃ from interface 2, amorphous La₂O₃ over amorphous HfO₂; in charge +1, 2.6 Å into the amorphous La₂O₃ from interface 2, amorphous La₂O₃ over amorphous HfO₂ (started beside O54)", "note": "In HSE06 these atoms have left their sites in the clean stack, by up to 1.9 Å: in charge 0, O70; in charge −1, O66 and O70. The energies and levels of such a charge include that rearrangement. In HSE06's charge 0 and −1 the stack has rebonded well beyond the defect, and an atom over 5 Å away has moved by over 1 Å. Its energy and levels include that rearrangement. In HSE06's charge 0 the H is no atom or hydride, but still a proton on an anion, and each electron beyond charge +1 lies on the stack's own atoms beside it. In HSE06's charge 0 and −1 the atoms that have moved or rebonded reach nearly or right across the cell, so that form may need its own periodic images. ", "HSE06": -0.16, "HISS": 0.3, "TASK": -0.74, "r²SCAN": -0.67}, {"member": "in charge +2, 2.1 Å into the amorphous La₂O₃ from interface 2, amorphous La₂O₃ over amorphous HfO₂; in charge +1, 2.2 Å into the amorphous La₂O₃ from interface 2, amorphous La₂O₃ over amorphous HfO₂ (started beside O168)", "note": "In HSE06 these atoms have left their sites in the clean stack, by up to 2.0 Å: in charge 0, O207. The energies and levels of such a charge include that rearrangement. In HSE06's charge 0 the H is no atom or hydride, but still a proton on an anion, and each electron beyond charge +1 lies on the stack's own atoms beside it.", "HSE06": 0.41, "HISS": 0.82, "TASK": -0.57, "r²SCAN": -0.22}, {"member": "in charge +2, 5.3 Å into the amorphous La₂O₃ from interface 2, amorphous La₂O₃ over amorphous HfO₂; in charge +1, 5.5 Å into the amorphous La₂O₃ from interface 1, amorphous La₂O₃ under amorphous HfO₂ (started beside O181)", "note": "In HSE06 these atoms have left their sites in the clean stack, by up to 1.9 Å: in charge +1, O47; in charge 0, O47 and O68; in charge −1, O68. The energies and levels of such a charge include that rearrangement. In charge +1 the atoms ended in different forms in HSE06 and r²SCAN, so part of their difference is one of structure. In HSE06's charge 0 and −1 the stack has rebonded well beyond the defect, and an atom over 5 Å away has moved by over 1 Å. Its energy and levels include that rearrangement. In HSE06's charge 0 the H is no atom or hydride, but still a proton on an anion, and each electron beyond charge +1 lies on the stack's own atoms beside it. In HSE06's charge +1, 0 and −1 the atoms that have moved or rebonded reach nearly or right across the cell, so that form may need its own periodic images. A cell of twice the area gave no check of it.", "HSE06": 0.54, "HISS": 0.86, "TASK": 0.29, "r²SCAN": -0.12}], "agreement": {"margin": 0.05, "HISS against HSE06": {"on_each_member's_sign": {"agree": 2, "disagree": 1}, "on_each_pair's_order": {"agree": 2, "disagree": 0, "too_close_to_tell": 1}, "mean_difference": 0.397, "mean_absolute_difference_as_percent_of_the_mean_size": 107.2, "mean_absolute_difference_in_changes_between_members_as_percent_of_their_mean_size": 20.0}, "TASK against HSE06": {"on_each_member's_sign": {"agree": 2, "disagree": 1}, "on_each_pair's_order": {"agree": 3, "disagree": 0}, "mean_difference": -0.603, "mean_absolute_difference_as_percent_of_the_mean_size": 163.1, "mean_absolute_difference_in_changes_between_members_as_percent_of_their_mean_size": 104.3}, "r²SCAN against HSE06": {"on_each_member's_sign": {"agree": 1, "disagree": 2}, "on_each_pair's_order": {"agree": 3, "disagree": 0}, "mean_difference": -0.6, "mean_absolute_difference_as_percent_of_the_mean_size": 162.2, "mean_absolute_difference_in_changes_between_members_as_percent_of_their_mean_size": 21.4}}}]}